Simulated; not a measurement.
{"formula": "KHAs2O6", "space_group": "P2_1/c", "property": "spin–orbit splittings at the band edges", "method": {"name": "r²SCAN with spin–orbit coupling", "program": "dft", "known_error": "In our tests on 11 semiconductors with no atom heavier than tellurium, r²SCAN's split-off energies were typically 5% under the measured ones (in Carrier and Wei, arXiv:cond-mat/0403409), while its gaps are usually too narrow, and its spin splittings have had only one test against measurement (Sakano et al., arXiv:1205.3005)."}, "notes": ["The bands, and so the gap, were made self-consistent with spin–orbit coupling, with no atom moved.", "The crystal has an inversion, which with time reversal keeps every level twofold, so no band's spins are split.", "Coordinates of k are in the reciprocal axes of the conventional cell.", "The remaining notes are on the crystal's structure and ground state.", "The gap in r²SCAN is typically 20 to 30% too narrow, by our tests."], "values": {"r²SCAN_gap_without_the_coupling_eV": 3.83, "r²SCAN_gap_with_the_coupling_eV": 3.83, "valence_top_at": "zone-boundary point k = (0.5, 0, 0)", "conduction_bottom_at": "Γ", "valence_spin_splitting_meV": 0, "valence_spin_splitting_coefficient_α_eV_Å": 0, "conduction_spin_splitting_meV": 0, "conduction_spin_splitting_coefficient_α_eV_Å": 0}, "structure": {"cell": {"a": 6.073, "b": 9.722, "c": 9.138, "beta": 94.92}, "sites": [["K", "4e", 0.1068, 0.1922, 0.4734], ["H", "4e", 0.0525, 0.5448, 0.2868], ["As", "4e", 0.3422, 0.6119, 0.7558], ["As", "4e", 0.3876, 0.5986, 0.4163], ["O", "4e", 0.1133, 0.56, 0.8228], ["O", "4e", 0.12, 0.6291, 0.3321], ["O", "4e", 0.2985, 0.686, 0.5861], ["O", "4e", 0.335, 0.0698, 0.9948], ["O", "4e", 0.4663, 0.5179, 0.241], ["O", "4e", 0.4902, 0.7325, 0.8621]], "relaxed_in": "r²SCAN", "starting_structure": "a measured one from the Crystallography Open Database"}, "ground_state": {"method": "r²SCAN", "program": "dft", "energy_above_hull_meV_per_atom": 0, "magnetic_order": "none"}, "notes_on_the_results": {"notes": ["Without the coupling, neither edge is a threefold level that lies clear of the other bands, so no split-off energy is given."]}, "run_times": {"this_property": ["r²SCAN+SOC single point with band energies (40 atoms, 20 k-points, with a search for the band edges over many further k-points): 37 s on 16 vCPUs (AMD EPYC)."]}}